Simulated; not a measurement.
{"formula": "Mg3Co3Si8", "space_group": "F-43m", "property": "band gap", "method": {"name": "HSE06, without phonons or spin–orbit coupling", "program": "dft", "known_error": "In our tests HSE06 closed several narrow gaps, of up to 0.3 eV, and an optical one of 0.75 eV. A zero can also be false where the real crystal has a lower symmetry."}, "notes": ["The remaining notes are on the crystal's structure and ground state.", "r²SCAN puts the magnetic metals Cr, Fe and Co too low in energy beside many of their compounds, so one that has been made can seem unstable, most of all where that element is among its competing phases."], "structure": {"cell": {"a": 11.716}, "sites": [["Mg", "4a", 0, 0, 0], ["Mg", "4c", 0.25, 0.25, 0.25], ["Mg", "16e", 0.6475, 0.6475, 0.6475], ["Co", "24f", 0.2536, 0, 0], ["Si", "16e", 0.4247, 0.4247, 0.4247], ["Si", "48h", 0.1766, 0.1766, 0.021]], "relaxed_in": "r²SCAN", "starting_structure": "a guess, made by putting other elements into another crystal's structure, and relaxing or resizing it with learned potentials"}, "values": {"band_gap_eV": 0.0}, "ground_state": {"method": "r²SCAN", "program": "dft", "energy_above_hull_meV_per_atom": 96, "band_gap_eV": 0.0, "magnetic_order": "none"}, "notes_on_the_results": {"notes": ["The remaining notes are on the crystal's structure and ground state.", "The ground state's Fermi level lies about 0.5 eV below a gap of about 0.3 eV, with 2 holes between them for every 28 atoms."]}, "run_times": {"this_property": ["HSE06 single point with band energies (28 atoms, 4×4×4 k-mesh, bands at 4 k-points): 1.9 min on 16 vCPUs (Intel Xeon)."]}}